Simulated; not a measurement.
{"formula": "Sr8Cu3In4N5", "space_group": "Immm", "property": "surface energy and work function", "of": {"face": "(0 0 1)", "terminations": ["half a plane of Sr, with In at 0.30 Å beneath it as cut", "half a plane of Sr, with CuN2 at 1.81 Å beneath it as cut"]}, "method": {"name": "r²SCAN on a slab", "program": "dft", "known_error": "In our r²SCAN tests, work functions were 0.2 eV too low on average and up to 0.7 (37 faces of 16 crystals), and five elements' mean surface energies within 21% of measurement; compounds' are untested."}, "notes": ["The surface stress is rough: in our test on one face of a metal, it went from 0.8 to 1.9 N/m with the mesh and the thickness.", "The cut leaves half of one plane on each side, and a face that ends in a whole plane can have very different values.", "The slab's two sides differ, so its energy and stress are their means, and any pair of numbers is in the order of the terminations.", "The slab is bare and stoichiometric. A learned potential (PET-OMat) chose its cut and starting positions, from which r²SCAN relaxed it, with its middle held. A reconstruction may have been missed, and no other thickness was tried."], "caution": "Some of these results are doubtful; see the notes after them.", "values": {"mean_surface_energy_J_per_m2": 0.86, "work_function_eV": [2.36, 2.2], "mean_tensile_surface_stress_averaged_over_directions_N_per_m": 0.4, "outer_atoms_move_out_from_slab_middle_A": [{"Sr": -0.29}, {"Sr": -0.29}]}, "structure": {"cell": {"a": 3.819, "b": 12.393, "c": 18.948}, "sites": [["Sr", "8l", 0, 0.3482, 0.4019], ["Sr", "8l", 0, 0.352, 0.2109], ["Cu", "2a", 0, 0, 0], ["Cu", "4i", 0, 0, 0.1924], ["In", "4g", 0, 0.35, 0], ["In", "4i", 0, 0, 0.4177], ["N", "2b", 0, 0.5, 0.5], ["N", "8l", 0, 0.1506, 0.1944]], "relaxed_in": "r²SCAN", "starting_structure": "a measured one from the Crystallography Open Database", "slab": {"atoms": 80, "thickness_A": 18.9, "surface_cell": {"a": 7.64, "b": 12.39, "gamma": 90.0}}}, "ground_state": {"method": "r²SCAN", "program": "dft", "energy_above_hull_meV_per_atom": 0, "magnetic_order": "none"}, "notes_on_the_results": {"notes": ["Those differ slightly, which adds to the error of any difference between the runs, and can by itself fail a check.", "The cut breaks 12.7 Sr–In (3.60 to 3.62 Å), 8.5 Sr–Cu (3.22 to 3.26 Å) and 6.3 Sr–N (2.64 Å) bonds per nm², besides 4.2 Sr–In (4.00 Å) contacts, for the two new faces together.", "Another cut of this face gives 0.99 J/m², as the mean of its two sides."]}, "run_times": {"this_property": ["The learned potential PET-OMat, first guess at the structure, which DFT may not use (20 atoms): 9 s on 4 vCPUs (AMD EPYC).", "The learned potential PET-OMat, screening and relaxations of candidate slabs, 4 runs: from 32 s (at most 112 atoms, 1 face) to 4.7 min (at most 112 atoms, 15 faces) on 16 vCPUs (Intel Xeon), summing to 7.8 min.", "r²SCAN relaxation in a fixed cell, 4 runs (cell with vacuum): from 37 s (20 atoms, 40 k-points, 4 steps) to 2.5 min (80 atoms, 15 k-points, 6 steps) on 16 vCPUs (AMD EPYC), summing to 5.3 min.", "r²SCAN single point (40 atoms, 45 k-points, cell with vacuum): 90 s on 16 vCPUs (AMD EPYC).", "r²SCAN single point, 7 runs: from 40 s (20 atoms, 75 k-points, cell with vacuum) to 3.5 min (80 atoms, 40 k-points, cell with vacuum) on 16 vCPUs (AMD EPYC), summing to 13 min.", "Together these used 7.3 vCPU-hours.", "These runs were for 4 cuts of its faces together."]}}